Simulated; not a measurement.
{"formula": "CrFeIr2", "space_group": "P4/mmm", "property": "altermagnetism and spin splitting", "method": {"name": "r²SCAN", "program": "dft", "known_error": "Its classing of a given order agreed with a second analysis for all 137 antiferromagnets in our tests, so it is as sure as the calculated order and structure."}, "notes": ["In the calculated order, spins are opposed in all of the Cr–Cr pairs at 2.73 Å and in all of the Fe–Fe pairs at 2.73 Å. The real crystal's pattern can be another.", "The values leave out spin–orbit coupling.", "The remaining notes are on the crystal's structure and ground state.", "r²SCAN can give a metal moments that are too large, or that the real one lacks, and can choose the wrong order."], "values": {"is_altermagnet": false, "largest_spin_moment_within_a_sphere_μB": 3.11}, "structure": {"cell": {"a": 2.73, "c": 7.193}, "sites": [["Cr", "1a", 0, 0, 0], ["Fe", "1b", 0, 0, 0.5], ["Ir", "2h", 0.5, 0.5, 0.2575]], "relaxed_in": "r²SCAN", "starting_structure": "a calculated one from the Alexandria database"}, "ground_state": {"method": "r²SCAN", "program": "dft", "energy_above_hull_meV_per_atom": 0, "magnetic_order": "antiferromagnetic"}, "notes_on_the_results": {"notes": ["It isn't an altermagnet, since a translation takes one spin's atoms to the other's, which makes the two spins' bands the same at every k-point. None of the orders that were searched is one."]}}